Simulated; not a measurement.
{"formula": "YMg2Al9", "space_group": "R-3m", "property": "Bader charges", "method": {"name": "r²SCAN, with Bader's analysis of the density", "program": "our DFT code", "known_error": "In our tests on over 100 crystals, our DFT code's and VASP's mean charges of an element differed by 0.01 e in the median, and by about 0.3 e at most, in perchlorates, where our DFT code's match a calculation with all the electrons."}, "notes": ["Sites are numbered by element in the order of the structure's list, and are given only where an element's atoms differ by 0.05 e or more.", "A Bader charge is not an oxidation state: in a salt it's usually smaller, and in an alloy it also counts how the atoms share the space.", "Our own script averages the atoms' charges, and gives any maximum of the density on a bond between two like atoms of a non-metal or metalloid to those atoms.", "Electrons between the atoms, as in an electride, count as an atom's unless the density has a maximum there."], "structure": {"cell": {"a": 5.442, "c": 26.123}, "sites": [["Y", "3a", 0, 0, 0], ["Mg", "6c", 0, 0, 0.1446], ["Al", "3b", 0, 0, 0.5], ["Al", "6c", 0, 0, 0.3346], ["Al", "18h", 0.1646, 0.8354, 0.2496]], "relaxed_in": "r²SCAN", "starting_structure": "a calculated one from the Alexandria database"}, "values": {"mean_charges_e": {"Y": 1.51, "Mg": 1.53, "Al": -0.51}, "charges_of_unlike_sites_e": {"Al1": -0.98, "Al2": -0.45, "Al3": -0.45}, "mean_basin_volumes_Å3": {"Y": 17.2, "Mg": 7.3, "Al": 21.3}}, "ground_state": {"method": "r²SCAN", "program": "our DFT code", "energy_above_hull_meV_per_atom": 42, "magnetic_order": "none"}, "run_times": {"this_property": ["Our DFT code, r²SCAN single point with Bader charges (12 atoms, 500 k-points): 28 s on 4 vCPUs (AMD EPYC)."]}}